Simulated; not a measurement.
{"formula": "CaRhZn4", "space_group": "Pmma", "property": "relaxed structure and formation energy", "method": {"name": "r²SCAN", "program": "dft", "known_error": "On alloys and other crystals with few anions or none in our tests, it missed measured formation enthalpies by 0.05 eV per atom and volumes by 1.5% on average. Its competing phases and elements may have used any of our builds. Put on one zero, their energies agreed within 0.13 meV per atom in nine of ten, but about one magnetic run in fifty ended in another state."}, "notes": ["A learned potential took the relaxation's first steps, and DFT finished it. No distortion of lower symmetry was looked for, except any that an order of spins or orbitals brings, so the crystal may be unstable against one.", "The hull is built from a list of measured and predicted phases of these elements, in the same method. Most of those were relaxed by a learned potential and then loosely by DFT, which in a few left the potential's cell as it was.", "In our tests the cohesive energies of 22 transition metals missed by 0.4 eV per atom on average, and a compound carries its elements' errors in proportion.", "The states at the Fermi level are averaged over about 0.1 eV.", "A label such as Zn1 counts that element's sites, in the structure's order.", "The formation energy is relative to fcc Ca, fcc Rh and hcp Zn.", "Our list of phases has no other structure of this formula, so none was compared."], "structure": {"cell": {"a": 7.782, "b": 3.993, "c": 6.848}, "sites": [["Ca", "2e", 0.25, 0, 0.383], ["Rh", "2e", 0.25, 0, 0.7887], ["Zn", "2a", 0, 0, 0], ["Zn", "2f", 0.25, 0.5, 0.0345], ["Zn", "4j", 0.0578, 0.5, 0.6953]], "relaxed_in": "r²SCAN", "before_relaxation": {"source": "a calculated one from the Alexandria database", "space_group": "Pmma", "cell": {"a": 7.817, "b": 4.067, "c": 6.996}, "sites": [["Ca", "2e", 0.25, 0, 0.3799], ["Rh", "2e", 0.25, 0, 0.7872], ["Zn", "2a", 0, 0, 0], ["Zn", "2f", 0.25, 0.5, 0.0299], ["Zn", "4j", 0.0617, 0.5, 0.6837]]}}, "values": {"formation_energy_eV_per_atom": -0.328, "energy_above_hull_meV_per_atom": 72, "cohesive_energy_eV_per_atom": 2.56, "band_gap_eV": 0.0, "states_at_fermi_level_per_eV_per_atom": 0.35, "unenhanced_sommerfeld_coefficient_mJ_per_K2_per_mol_of_atoms": 0.83, "density_g_per_cm3": 6.31, "volume_Å3_per_atom": 17.73, "magnetic_order": "none", "dimensions_of_bonding": 3, "is_polar": false, "nearest_neighbours_Å": {"Rh–Zn": 2.42, "Ca–Rh": 2.78}, "neighbours": {"Ca": "1 Rh at 2.78 Å and 12 Zn at 3.11 to 3.29 Å", "Rh": "8 Zn (2 at 2.42, 4 at 2.58 and 2 at 2.61 Å) and 1 Ca at 2.78 Å", "Zn1": "2 Rh at 2.42 Å (180° apart), 8 Zn (4 at 2.80 and 4 at 2.92 Å) and 2 Ca at 3.27 Å [cuboctahedron]", "Zn2": "2 Rh at 2.61 Å, 8 Zn (2 at 2.76, 4 at 2.80 and 2 at 3.03 Å) and 2 Ca at 3.11 Å [distorted cuboctahedron]", "Zn3": "2 Rh at 2.58 Å, 6 Zn at 2.76 to 3.03 Å and 4 Ca (2 at 3.16 and 2 at 3.29 Å)"}, "shortest_distances_of_other_pairs_Å": {"Ca–Ca": 3.99, "Rh–Rh": 3.99}, "lowest_mixture_of_other_formulas": [{"formula": "CaZn5", "space_group": "P6/mmm", "share_of_atoms": 0.5, "formation_energy_eV_per_atom": -0.263, "structure_is_from": "the Materials Project"}, {"formula": "CaRh2Zn3", "space_group": "P6/mmm", "share_of_atoms": 0.5, "formation_energy_eV_per_atom": -0.538, "structure_is_by_analogy": true}], "energy_above_that_mixture_meV_per_atom": 72}, "notes_on_the_results": {"notes": ["No lower state came from starting with parallel or opposed spins."]}, "run_times": {"relaxation_and_ground_state": ["The learned potential PET-MAD, first guess at the structure, which DFT may not use (12 atoms): 14 s on 4 vCPUs (AMD EPYC).", "r²SCAN single point, 7 runs (12 atoms): from 9 s (192 k-points, light settings) to 20 s (160 k-points, spin-polarised, light settings) on 4 vCPUs (AMD EPYC), summing to 1.9 min.", "r²SCAN single point, 5 runs: from 10 s (12 atoms, 450 k-points) to 16 s (24 atoms, 96 k-points, spin-polarised, light settings) on 16 vCPUs (AMD EPYC), summing to 66 s.", "r²SCAN relaxation, 2 runs (12 atoms): 11 s (168 k-points, 6 steps) and 24 s (450 k-points, 5 steps) on 16 vCPUs (AMD EPYC).", "r²SCAN single point with band energies (12 atoms, 224 k-points, bands at 198 k-points): 11 s on 16 vCPUs (AMD EPYC).", "Together these used 38 vCPU-minutes."]}}